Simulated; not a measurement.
{"formula": "C9H10N2", "space_group": "P2_1", "property": "orbital make-up of the electronic states", "method": {"name": "r²SCAN+rVV10, with Löwdin's projections of the states", "program": "our DFT code", "known_error": "In our tests on 61 crystals, our DFT code and VASP agreed within 0.05 eV on a centre and 1 point on a share nine times in ten, but another choice of orbitals often changes a share by 10 to 60% of itself, and typically moves a centre by 0.1 eV, or by 0.3 for an early metal's d and 0.7 for a metal's p."}, "notes": ["Our DFT code projects the states on free atoms' orbitals, made orthogonal by Löwdin's method, and our own script averages over energy, so counts and shares are approximate.", "A shell's centre is the mean energy of the middle 80% of its filled states, over all its element's atoms, and its marks are the means around their 10% and 90% points. Its count includes its share of the bonds, so a formally empty shell has one too.", "Energies are from the valence-band top, and states are counted down to −12 eV. A shell may have gaps between its marks, so its centre is a mean and needn't be a level. Weight in a distant band can pull a mark far out, and the centre too.", "The shares of the highest filled and the lowest empty state are means over any states that are degenerate with them. Those within 0.3 eV can differ, since a flatter band nearby can outweigh that state.", "The rest of the states lies in shells that aren't named, such as most elements' outer s, or in no orbital, as between the atoms.", "The remaining notes are on the crystal's structure and ground state.", "In a crystal of molecules, the gap in r²SCAN+rVV10 was typically 35 to 45% narrower than by G₀W₀ in our tests."], "caution": "Some of these results are doubtful; see the notes after them.", "values": {"filled_shells": {"C 2p": {"electrons_per_atom": 2.8, "centre_eV": -4.72, "lower_mark_eV": -9.1, "upper_mark_eV": -0.5}, "H 1s": {"electrons_per_atom": 0.6, "centre_eV": -6.55, "lower_mark_eV": -10.0, "upper_mark_eV": -4.2}, "N 2p": {"electrons_per_atom": 3.5, "centre_eV": -6.12, "lower_mark_eV": -10.1, "upper_mark_eV": -1.3}}, "shares_within_0.3_eV_of_the_valence_band_top_percent": {"C 2p": 93, "H 1s": 4, "N 2p": 1, "the rest": 1}, "shares_within_0.3_eV_of_the_conduction_band_bottom_percent": {"C 2p": 60, "N 2p": 17, "H 1s": 11, "the rest": 13}, "shares_of_the_highest_filled_state_percent": {"C 2p": 92, "H 1s": 4, "N 2p": 2, "the rest": 1}, "shares_of_the_lowest_empty_state_percent": {"C 2p": 59, "N 2p": 16, "H 1s": 11, "the rest": 14}}, "structure": {"cell": {"a": 5.902, "b": 7.124, "c": 9.005, "beta": 100.77}, "sites": [["C", "2a", 0.0145, 0, 0.3453], ["C", "2a", 0.1185, 0.564, 0.1474], ["C", "2a", 0.2032, 0.1124, 0.3381], ["C", "2a", 0.2053, 0.4643, 0.7634], ["C", "2a", 0.2137, 0.5401, 0.9183], ["C", "2a", 0.2634, 0.9695, 0.5657], ["C", "2a", 0.3077, 0.6775, 0.1481], ["C", "2a", 0.3606, 0.0929, 0.478], ["C", "2a", 0.368, 0.6627, 1.0027], ["H", "2a", 0.0544, 0.3224, 0.4794], ["H", "2a", 0.0682, 0.8908, 0.025], ["H", "2a", 0.0183, 0.5368, 0.2337], ["H", "2a", 0.2248, 0.1979, 0.2428], ["H", "2a", 0.2354, 0.3121, 0.7692], ["H", "2a", 0.3511, 0.5234, 0.7197], ["H", "2a", 0.3265, 0.9163, 0.6781], ["H", "2a", 0.3892, 0.7631, 0.2415], ["H", "2a", 0.509, 0.7324, 0.964], ["H", "2a", 0.5253, 0.1617, 0.51], ["N", "2a", 0.0549, 0.9139, 0.4835], ["N", "2a", 0.0642, 0.4817, 0.0082]], "relaxed_in": "r²SCAN+rVV10", "starting_structure": "a measured one from the Crystallography Open Database"}, "ground_state": {"method": "r²SCAN+rVV10", "program": "our DFT code", "energy_above_hull_meV_per_atom": 170, "magnetic_order": "none"}, "notes_on_the_results": {"notes": ["What a shell has below the lowest energy that is counted, as in the 2s bands of N, O and F, is left out, so its count can be short. That limit may run through a band here, so the marks and centres of N 2p may depend on it.", "The remaining notes are on the crystal's structure and ground state.", "Its volume ends 5% smaller than in the measured structure from which it began. The calculation leaves out thermal and zero-point expansion."]}, "run_times": {"this_property": ["Our DFT code, r²SCAN+rVV10 single point with density of states (42 atoms, 60 k-points, 560-point k-mesh for the density of states): 82 s on 16 vCPUs (AMD EPYC)."]}}